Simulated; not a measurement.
{"reaction": "Cr(CO)5(CNMe) → Cr(CO)4(CNMe) + CO", "what": "Loss of CO from pentacarbonyl(methyl isocyanide)chromium as a neutral molecule, in the gas", "ligands": {"CO": "carbonyl", "CNMe": "methyl isocyanide"}, "about": "Each species is calculated as one uncharged molecule in vacuum, in its lowest form found, whatever its form in a real solid, liquid or vapour. Molecules are chosen to fill series, and some have never been made.", "series": ["Loss of CO from M(CO)5(CNMe) as a neutral molecule, in the gas", "Loss of CO from Cr(CO)5Z (Z neutral) as a neutral molecule, in the gas"], "method": {"program": "The DFT code, in Gaussian basis sets, with all electrons and scalar relativity (X2C).", "structures": "Shapes, conformers and spins were searched with the learned potential OrbMol-v2. The lowest few of each spin were then relaxed in PBE0-D3(BJ), which also gave the harmonic vibrations. That used x2c-TZVPPall on C and H, and the energies' basis on other atoms.", "energies": "Single points on those structures, each with a search for lower electronic states, in x2c-TZVPPall (quadruple zeta from K on) with added diffuse functions, and with no counterpoise correction. Open shells are unrestricted, and so is a singlet where that lowers it. Each species has the spin that is lowest in ωB97M-V, which is the main method. ωB97M(2) is a double hybrid. Its second-order term can fail badly for a partly filled d shell, above all in the first row.", "CCSD(T)": "On restricted Hartree–Fock orbitals, in x2c-TZVPPall, plus MP2's change on going to x2c-QZVPPall with added diffuse functions. Hf to Hg instead have cc-pwCVTZ-PP and cc-pwCVQZ-PP, with core potentials. The valence is correlated, with any shells just under it, and the rest is frozen. It isn't extrapolated to a complete basis.", "thermal_terms": "An ideal gas at 1 bar, of rigid rotors with PBE0-D3(BJ)'s unscaled harmonic vibrations. The entropy of modes under about 100 cm⁻¹ is damped by Grimme's formula. Only one conformer counts, so entropies and free energies of floppy molecules are rough. All the methods share these terms, and the spin–orbit shift.", "charges_and_bond_orders": "Intrinsic charges and spin populations come from the DFT code's own form of intrinsic atomic orbitals, and bond orders are Wiberg–Mayer indices in similar orbitals.", "spin_orbit_coupling": "Only degenerate radicals' first-order lowering is counted, from their PBE0 orbitals, or for a free atom from the DFT code's built-in PBE atom."}, "check_against_measurements": "On 25 measured binding enthalpies of neutral ligands (mostly CO on transition metals, and amines and ethers on group 13), ωB97M-V is off by a mean of 13 kJ/mol (12%), and misses the marks that were set beforehand. Its changes between like molecules are 52% off, and 23 of the 27 clear ones have the right sign. The other methods' mean errors are PBE0-D3(BJ) 14% (a miss), r²SCAN-D4 17% (a miss), ωB97M(2) 27% (a miss), CCSD(T) 9.9% on 18. CCSD(T)'s leaves out 2 cases with a free Cu atom or opposed spins, withheld by a rule made after this check showed that such values can be far off.", "check_of_the_search": "Of 139 random reactions that were searched again, with 2.5 times the effort and other random starts, 0 of 263 species and 2 of 32 saddles came out over 4 kJ/mol lower. The largest fall in a barrier was 41 kJ/mol (13%). The reaction enthalpies moved by a mean of 0.1 kJ/mol (0.04%). That leaves out 1 whose repeat hadn't ended.", "doubts": ["Some of these results are doubtful; see the notes after them."], "products_less_reactants": {"enthalpy_at_298_K_kJ_per_mol": {"ωB97M-V": 159.9, "PBE0-D3(BJ)": 182.2, "r²SCAN-D4": 185.1, "ωB97M(2)": 185.0, "CCSD(T)": 173.9}, "agreement": "The 5 values agree on its sign. They span 25 kJ/mol, or 16% of ωB97M-V's.", "its_parts_kJ_per_mol": {"ωB97M-V electronic energy": 167.6, "spin–orbit shift": 0.0, "PBE0-D3(BJ) zero-point energy": -10.7, "heating to 298 K": 3.0}, "PBE0-D3(BJ)_entropy_at_298_K_J_per_mol_K": 168, "ωB97M-V_Gibbs_energy_at_1_bar_kJ_per_mol": {"298 K": 110, "500 K": 75, "700 K": 40}, "D3(BJ)_dispersion's_part_of_PBE0's_value_kJ_per_mol": 11.4}, "the_broken_bond_in_PBE0-D3(BJ)": {"ligand": "CO", "distances_Å": {"Cr–C": 1.884}, "bond_order": 0.78, "relaxed_force_constant_N_per_m": 246, "ligand's_intrinsic_charge_e": -0.08, "ligand's_Bader_charge_e": -0.22, "electronic_energy_to_part_the_unrelaxed_fragments_kJ_per_mol": 199, "their_relaxation_afterwards_kJ_per_mol": {"the rest": -7, "the ligand": -2}}, "ceilings_on_the_rate": {"method": "A rough ceiling, as no path was searched: the equilibrium constant, times the rate at which the two products would rejoin if every collision of hard spheres 5 Å across did so, and at most kT/h. A barrier to rejoining, a change of spin or the need to line up makes the real rate lower, perhaps by powers of ten. It's the forward rate alone, in the high-pressure limit, so a small molecule at a reactor's pressure can be far slower, and a surface far faster. The rates aren't checked against measurements, and an error of 10 kJ/mol changes one 8-fold at 300 °C. The methods share their entropies, whose error can be tenfold too, and isn't in the spread.", "200 °C": {"log10_of_the_rate_per_s": {"ωB97M-V": 1.1, "PBE0-D3(BJ)": -1.4, "r²SCAN-D4": -1.7, "ωB97M(2)": -1.7, "CCSD(T)": -0.4}, "spread_across_methods_in_powers_of_ten": 2.8, "in_ωB97M-V": {"set_by": "the products' parting", "ΔH_kJ_per_mol": 159, "log10_of_the_prefactor_of_exp(−ΔH/RT)_per_s": 18.7}}, "300 °C": {"log10_of_the_rate_per_s": {"ωB97M-V": 4.2, "PBE0-D3(BJ)": 2.1, "r²SCAN-D4": 1.9, "ωB97M(2)": 1.9, "CCSD(T)": 2.9}, "spread_across_methods_in_powers_of_ten": 2.3, "in_ωB97M-V": {"set_by": "the products' parting", "ΔH_kJ_per_mol": 158, "log10_of_the_prefactor_of_exp(−ΔH/RT)_per_s": 18.6}}, "400 °C": {"log10_of_the_rate_per_s": {"ωB97M-V": 6.3, "PBE0-D3(BJ)": 4.6, "r²SCAN-D4": 4.4, "ωB97M(2)": 4.4, "CCSD(T)": 5.2}, "spread_across_methods_in_powers_of_ten": 2.0, "in_ωB97M-V": {"set_by": "the products' parting", "ΔH_kJ_per_mol": 157, "log10_of_the_prefactor_of_exp(−ΔH/RT)_per_s": 18.5}}}, "species": [{"species": "Cr(CO)5(CNMe)", "name": "pentacarbonyl(methyl isocyanide)chromium", "formula": "C7H3CrNO5", "spin": "singlet", "spins_tried": ["singlet", "triplet", "quintet"], "starts_relaxed": {"by the learned potential": 42, "by DFT, until clearly higher": 3}, "in_PBE0-D3(BJ)": {"bonds_to_the_centre": [{"ligand": "CO", "count": 4, "distances_Å": {"Cr–C": 1.884}, "bond_order": 0.78, "relaxed_force_constant_N_per_m": 246, "ligand's_intrinsic_charge_e": -0.08}, {"ligand": "CO", "count": 1, "distances_Å": {"Cr–C": 1.87}, "bond_order": 0.83, "relaxed_force_constant_N_per_m": 264, "ligand's_intrinsic_charge_e": -0.09}, {"ligand": "CNMe", "count": 1, "distances_Å": {"Cr–C": 1.949}, "bond_order": 0.62, "relaxed_force_constant_N_per_m": 203, "ligand's_intrinsic_charge_e": 0.08}], "angles_degrees": {"C–Cr–C": [90, 179, 180]}, "centre's_charge_e": {"intrinsic": 0.33, "Bader": 1.18}, "dipole_moment_D": 5.87, "highest_filled_level_eV": -6.58, "orbital_gap_eV": 5.77, "zero_point_energy_kJ_per_mol": 239.7, "entropy_at_298_K_J_per_mol_K": 525, "strongest_harmonic_infrared_bands_[cm⁻¹,km/mol]": [[715, 389], [724, 217], [2076, 5108], [2168, 479], [2289, 664]], "atoms_Å": "Cr 0.000 0.000 0.000; C -1.714 -0.214 0.753; O -2.750 -0.344 1.209; C -0.761 0.600 -1.599; O -1.226 0.966 -2.576; C -0.052 -1.777 -0.624; O -0.084 -2.852 -1.002; C 1.726 0.205 -0.728; O 2.770 0.328 -1.168; C 0.064 1.767 0.650; O 0.104 2.836 1.043; C 0.794 -0.625 1.667; N 1.267 -0.999 2.661; C 1.840 -1.450 3.863; H 2.892 -1.165 3.904; H 1.318 -1.007 4.712; H 1.764 -2.536 3.926"}}, {"species": "Cr(CO)4(CNMe)", "name": "tetracarbonyl(methyl isocyanide)chromium", "formula": "C6H3CrNO4", "spin": "singlet", "spins_tried": ["singlet", "triplet", "quintet"], "starts_relaxed": {"by the learned potential": 72, "by DFT, until clearly higher": 3}, "in_PBE0-D3(BJ)": {"bonds_to_the_centre": [{"ligand": "CO", "count": 2, "distances_Å": {"Cr–C": 1.884}, "bond_order": 0.82, "relaxed_force_constant_N_per_m": 233, "ligand's_intrinsic_charge_e": -0.11}, {"ligand": "CO", "count": 1, "distances_Å": {"Cr–C": 1.867}, "bond_order": 0.88, "relaxed_force_constant_N_per_m": 253, "ligand's_intrinsic_charge_e": -0.12}, {"ligand": "CO", "count": 1, "distances_Å": {"Cr–C": 1.81}, "bond_order": 1.09, "relaxed_force_constant_N_per_m": 314, "ligand's_intrinsic_charge_e": -0.12}, {"ligand": "CNMe", "count": 1, "distances_Å": {"Cr–C": 1.956}, "bond_order": 0.62, "relaxed_force_constant_N_per_m": 182, "ligand's_intrinsic_charge_e": 0.06}], "angles_degrees": {"C–Cr–C": [88, 89, 91, 93, 176]}, "centre's_charge_e": {"intrinsic": 0.4, "Bader": 1.16}, "dipole_moment_D": 6.83, "highest_filled_level_eV": -6.22, "orbital_gap_eV": 3.57, "zero_point_energy_kJ_per_mol": 215.6, "entropy_at_298_K_J_per_mol_K": 495, "strongest_harmonic_infrared_bands_[cm⁻¹,km/mol]": [[2029, 1010], [2052, 2285], [2063, 1050], [2137, 640], [2272, 666]], "atoms_Å": "Cr 0.000 0.000 0.000; C -0.924 -1.072 -1.243; O -1.482 -1.653 -2.053; C -1.613 0.817 0.469; O -2.595 1.342 0.727; C 0.912 1.174 1.157; O 1.460 1.947 1.794; C 0.260 1.205 -1.325; O 0.437 1.963 -2.170; C 1.666 -0.949 -0.387; N 2.665 -1.487 -0.649; C 3.878 -2.099 -1.008; H 4.355 -2.525 -0.125; H 4.546 -1.358 -1.449; H 3.696 -2.893 -1.734"}}, {"species": "CO", "name": "carbon monoxide", "formula": "CO", "smiles": "[C-]#[O+]", "spin": "singlet"}], "notes_on_the_results": {"doubts": ["The DFT code warned of Cr(CO)5(CNMe) in CCSD(T) (failed full ci check), so that method's value is less sure."]}, "run_times": ["search over shapes, conformers and spins, with the learned potential OrbMol-v2, 3 runs (2 to 17 atoms): 11 to 153 s each on 4 vCPUs (Intel Xeon).", "PBE0-D3(BJ) relaxations and vibrations, in the DFT code, 2 runs (15 to 17 atoms): 964 to 1,932 s each on 8 vCPUs (AMD EPYC).", "single points in four functionals, with PBE0's charges and bond orders, in the DFT code, 2 runs (15 to 17 atoms): 267 to 690 s each on 8 vCPUs (AMD EPYC).", "PBE0-D3(BJ) relaxations and vibrations, in the DFT code (2 atoms): 6 s on 4 vCPUs (AMD EPYC).", "single points in four functionals, with PBE0's charges and bond orders, in the DFT code (2 atoms): 9 s on 4 vCPUs (AMD EPYC).", "CCSD(T) in a triple-zeta basis, and MP2 in a quadruple-zeta one, in the DFT code (17 atoms): 34 s on one H200.", "CCSD(T) in a triple-zeta basis, and MP2 in a quadruple-zeta one, in the DFT code (15 atoms): 1,271 s on 16 vCPUs (AMD EPYC).", "CCSD(T) in a triple-zeta basis, and MP2 in a quadruple-zeta one, in the DFT code (2 atoms): 3 s on 4 vCPUs (AMD EPYC).", "PBE0-D3(BJ) single points of the two unrelaxed fragments, in the DFT code (15 atoms): 51 s on 8 vCPUs (AMD EPYC)."]}